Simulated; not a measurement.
{"formula": "RhPO4", "space_group": "Imma", "property": "infrared spectrum", "method": {"name": "r²SCAN, from the harmonic vibrations at Γ and the Born charges", "program": "dft", "known_error": "In our tests of r²SCAN on 200 measured infrared and Raman lines of 41 crystals, half of the frequencies were within 1.6% and nine in ten within 7%, soft ones worst, but no intensity was compared with a measurement."}, "notes": ["By symmetry, the optical modes are 13Ag + 12B1g + 12B2g + 14B3g, seen in Raman spectra alone; 16B1u + 13B2u + 14B3u, seen in infrared spectra alone; and 11Au, seen in neither.", "Only a few kinds of bond are examined in naming a mode's motion, so it may also stretch others.", "The lines are at their harmonic, transverse frequencies. Stability away from Γ wasn't calculated. Intensities are areas, averaged over directions and for a mole of the formula as it's written. A relative one has the largest as 100, and is null where symmetry forbids the line. Brackets give the direction of the field that is absorbed. Only the main shares of the kinetic energy are given.", "The remaining notes are on the crystal's structure and ground state.", "In our tests on compounds of Rh, Ir, Pd, Pt or Au with oxygen or a halogen, the gap in r²SCAN was typically 30 to 50% narrower than HSE06's, which may itself be too wide."], "structure": {"cell": {"a": 10.419, "b": 13.165, "c": 6.413}, "sites": [["Rh", "4a", 0, 0, 0], ["Rh", "8g", 0.25, 0.1314, 0.25], ["P", "4e", 0, 0.25, 0.0808], ["P", "8g", 0.25, 0.5758, 0.25], ["O", "8h", 0, 0.1535, 0.9522], ["O", "8i", 0.1223, 0.25, 0.2267], ["O", "16j", 0.1373, 0.0069, 0.2223], ["O", "16j", 0.2243, 0.1386, 0.5604]], "relaxed_in": "r²SCAN", "starting_structure": "a calculated one from the Materials Project"}, "values": {"infrared_active_lines": 43, "strongest_line_cm-1": 1171, "its_intensity_km_per_mol": 1313, "total_intensity_km_per_mol": 4959, "highest_polar_longitudinal_frequency_cm-1": 1259, "lines": [{"frequency_cm-1": 89, "symmetry": "B1g", "relative_intensity": null, "raman_active": true, "kinetic_energy": "Rh 52%, O 34%"}, {"frequency_cm-1": 106, "symmetry": "B3g", "relative_intensity": null, "raman_active": true, "kinetic_energy": "Rh 53%, O 44%"}, {"frequency_cm-1": 112, "symmetry": "B3u (∥ a)", "relative_intensity": 0, "raman_active": false, "kinetic_energy": "Rh 58%, O 37%"}, {"frequency_cm-1": 141, "symmetry": "B2g", "relative_intensity": null, "raman_active": true, "kinetic_energy": "O 41%, Rh 38%, P 21%", "motion": "shifts PO₄ groups"}, {"frequency_cm-1": 152, "symmetry": "B1u (∥ c)", "relative_intensity": 0, "raman_active": false, "kinetic_energy": "Rh 64%, O 27%"}, {"frequency_cm-1": 155, "symmetry": "B2u (∥ b)", "relative_intensity": 0, "raman_active": false, "kinetic_energy": "Rh 63%, O 37%"}, {"frequency_cm-1": 156, "symmetry": "B3g", "relative_intensity": null, "raman_active": true, "kinetic_energy": "O 45%, Rh 37%, P 18%", "motion": "shifts PO₄ groups"}, {"frequency_cm-1": 157, "symmetry": "Ag", "relative_intensity": null, "raman_active": true, "kinetic_energy": "O 70%, P 29%", "motion": "shifts PO₄ groups"}, {"frequency_cm-1": 169, "symmetry": "B1u (∥ c)", "relative_intensity": 0, "raman_active": false, "kinetic_energy": "Rh 55%, O 36%"}, {"frequency_cm-1": 173, "symmetry": "B1g", "relative_intensity": null, "raman_active": true, "kinetic_energy": "O 53%, Rh 33%"}, {"frequency_cm-1": 179, "symmetry": "Au", "relative_intensity": null, "raman_active": false, "kinetic_energy": "Rh 58%, O 40%"}, {"frequency_cm-1": 194, "symmetry": "B2u (∥ b)", "relative_intensity": 0, "raman_active": false, "kinetic_energy": "Rh 64%, O 29%"}, {"frequency_cm-1": 201, "symmetry": "B1u (∥ c)", "relative_intensity": 0, "raman_active": false, "kinetic_energy": "O 61%, P 25%", "motion": "shifts PO₄ groups"}, {"frequency_cm-1": 204, "symmetry": "B1g", "relative_intensity": null, "raman_active": true, "kinetic_energy": "O 54%, Rh 37%"}, {"frequency_cm-1": 207, "symmetry": "B2g", "relative_intensity": null, "raman_active": true, "kinetic_energy": "O 88%", "motion": "turns PO₄ groups"}, {"frequency_cm-1": 214, "symmetry": "B3u (∥ a)", "relative_intensity": 0, "raman_active": false, "kinetic_energy": "O 70%, Rh 16%"}, {"frequency_cm-1": 220, "symmetry": "B3u (∥ a)", "relative_intensity": 1, "raman_active": false, "kinetic_energy": "Rh 61%, O 24%"}, {"frequency_cm-1": 222, "symmetry": "Au", "relative_intensity": null, "raman_active": false, "kinetic_energy": "O 83%", "motion": "turns PO₄ groups"}, {"frequency_cm-1": 229, "symmetry": "Ag", "relative_intensity": null, "raman_active": true, "kinetic_energy": "O 60%, Rh 21%, P 19%"}, {"frequency_cm-1": 237, "symmetry": "Au", "relative_intensity": null, "raman_active": false, "kinetic_energy": "Rh 55%, O 28%, P 16%"}, {"frequency_cm-1": 241, "symmetry": "B1u (∥ c)", "relative_intensity": 0, "raman_active": false, "kinetic_energy": "O 51%, Rh 30%, P 19%", "motion": "shifts PO₄ groups"}, {"frequency_cm-1": 242, "symmetry": "B3g", "relative_intensity": null, "raman_active": true, "kinetic_energy": "O 54%, Rh 31%"}, {"frequency_cm-1": 248, "symmetry": "B3g", "relative_intensity": null, "raman_active": true, "kinetic_energy": "O 67%, Rh 17%, P 15%"}, {"frequency_cm-1": 248, "symmetry": "B1g", "relative_intensity": null, "raman_active": true, "kinetic_energy": "O 79%, Rh 18%", "motion": "turns PO₄ groups"}, {"frequency_cm-1": 249, "symmetry": "Ag", "relative_intensity": null, "raman_active": true, "kinetic_energy": "O 75%"}, {"frequency_cm-1": 252, "symmetry": "B3u (∥ a)", "relative_intensity": 1, "raman_active": false, "kinetic_energy": "O 79%"}, {"frequency_cm-1": 255, "symmetry": "B1u (∥ c)", "relative_intensity": 0, "raman_active": false, "kinetic_energy": "Rh 69%, O 28%"}, {"frequency_cm-1": 266, "symmetry": "B2g", "relative_intensity": null, "raman_active": true, "kinetic_energy": "O 96%", "motion": "turns PO₄ groups"}, {"frequency_cm-1": 271, "symmetry": "B3u (∥ a)", "relative_intensity": 4, "raman_active": false, "kinetic_energy": "O 72%, Rh 19%"}, {"frequency_cm-1": 276, "symmetry": "B2u (∥ b)", "relative_intensity": 0, "raman_active": false, "kinetic_energy": "O 86%"}, {"frequency_cm-1": 280, "symmetry": "Au", "relative_intensity": null, "raman_active": false, "kinetic_energy": "O 53%, Rh 38%"}, {"frequency_cm-1": 297, "symmetry": "B2u (∥ b)", "relative_intensity": 0, "raman_active": false, "kinetic_energy": "O 68%, P 21%", "motion": "shifts PO₄ groups"}, {"frequency_cm-1": 302, "symmetry": "Ag", "relative_intensity": null, "raman_active": true, "kinetic_energy": "O 46%, Rh 45%"}, {"frequency_cm-1": 308, "symmetry": "B1g", "relative_intensity": null, "raman_active": true, "kinetic_energy": "O 84%", "motion": "turns PO₄ groups"}, {"frequency_cm-1": 313, "symmetry": "B3g", "relative_intensity": null, "raman_active": true, "kinetic_energy": "O 72%, Rh 19%", "motion": "turns PO₄ groups"}, {"frequency_cm-1": 316, "symmetry": "B1u (∥ c)", "relative_intensity": 0, "raman_active": false, "kinetic_energy": "O 58%, Rh 35%"}, {"frequency_cm-1": 321, "symmetry": "B2g", "relative_intensity": null, "raman_active": true, "kinetic_energy": "O 86%", "motion": "shifts PO₄ groups"}, {"frequency_cm-1": 326, "symmetry": "B2g", "relative_intensity": null, "raman_active": true, "kinetic_energy": "O 69%, Rh 26%"}, {"frequency_cm-1": 342, "symmetry": "Au", "relative_intensity": null, "raman_active": false, "kinetic_energy": "O 85%, Rh 15%", "motion": "turns PO₄ groups"}, {"frequency_cm-1": 346, "symmetry": "B3u (∥ a)", "relative_intensity": 0, "raman_active": false, "kinetic_energy": "O 68%, Rh 23%"}, {"frequency_cm-1": 365, "symmetry": "B2u (∥ b)", "relative_intensity": 5, "raman_active": false, "kinetic_energy": "O 61%, Rh 27%"}, {"frequency_cm-1": 372, "symmetry": "B3g", "relative_intensity": null, "raman_active": true, "kinetic_energy": "O 62%, P 35%", "motion": "shifts PO₄ groups"}, {"frequency_cm-1": 399, "symmetry": "Ag", "relative_intensity": null, "raman_active": true, "kinetic_energy": "O 98%", "motion": "bends PO₄ groups"}, {"frequency_cm-1": 401, "symmetry": "B1u (∥ c)", "relative_intensity": 0, "raman_active": false, "kinetic_energy": "O 91%", "motion": "bends PO₄ groups"}, {"frequency_cm-1": 406, "symmetry": "B3g", "relative_intensity": null, "raman_active": true, "kinetic_energy": "O 52%, Rh 25%, P 23%", "motion": "stretches Rh–O"}, {"frequency_cm-1": 409, "symmetry": "B1g", "relative_intensity": null, "raman_active": true, "kinetic_energy": "P 42%, O 35%, Rh 23%"}, {"frequency_cm-1": 412, "symmetry": "B2u (∥ b)", "relative_intensity": 6, "raman_active": false, "kinetic_energy": "O 54%, Rh 31%", "motion": "stretches Rh–O"}, {"frequency_cm-1": 418, "symmetry": "B2g", "relative_intensity": null, "raman_active": true, "kinetic_energy": "O 71%, Rh 25%"}, {"frequency_cm-1": 421, "symmetry": "B3u (∥ a)", "relative_intensity": 0, "raman_active": false, "kinetic_energy": "O 53%, Rh 30%, P 18%", "motion": "stretches Rh–O"}, {"frequency_cm-1": 435, "symmetry": "Ag", "relative_intensity": null, "raman_active": true, "kinetic_energy": "O 93%", "motion": "bends PO₄ groups"}, {"frequency_cm-1": 440, "symmetry": "B1u (∥ c)", "relative_intensity": 5, "raman_active": false, "kinetic_energy": "P 40%, Rh 33%, O 27%", "motion": "stretches Rh–O"}, {"frequency_cm-1": 440, "symmetry": "Au", "relative_intensity": null, "raman_active": false, "kinetic_energy": "O 95%", "motion": "bends PO₄ groups"}, {"frequency_cm-1": 444, "symmetry": "B1g", "relative_intensity": null, "raman_active": true, "kinetic_energy": "O 77%, Rh 15%"}, {"frequency_cm-1": 455, "symmetry": "B3g", "relative_intensity": null, "raman_active": true, "kinetic_energy": "O 72%, P 26%"}, {"frequency_cm-1": 459, "symmetry": "B2u (∥ b)", "relative_intensity": 1, "raman_active": false, "kinetic_energy": "O 75%, Rh 23%"}, {"frequency_cm-1": 471, "symmetry": "B1u (∥ c)", "relative_intensity": 4, "raman_active": false, "kinetic_energy": "O 78%, Rh 17%"}, {"frequency_cm-1": 472, "symmetry": "B3u (∥ a)", "relative_intensity": 2, "raman_active": false, "kinetic_energy": "O 66%, P 23%"}, {"frequency_cm-1": 512, "symmetry": "B1g", "relative_intensity": null, "raman_active": true, "kinetic_energy": "O 62%, P 32%", "motion": "bends PO₄ groups"}, {"frequency_cm-1": 513, "symmetry": "B3u (∥ a)", "relative_intensity": 9, "raman_active": false, "kinetic_energy": "O 55%, P 40%", "motion": "bends PO₄ groups"}, {"frequency_cm-1": 516, "symmetry": "B2g", "relative_intensity": null, "raman_active": true, "kinetic_energy": "O 56%, P 42%", "motion": "bends PO₄ groups"}, {"frequency_cm-1": 537, "symmetry": "B2g", "relative_intensity": null, "raman_active": true, "kinetic_energy": "O 83%", "motion": "bends PO₄ groups"}, {"frequency_cm-1": 538, "symmetry": "B2u (∥ b)", "relative_intensity": 0, "raman_active": false, "kinetic_energy": "O 73%, P 21%", "motion": "bends PO₄ groups"}, {"frequency_cm-1": 539, "symmetry": "B1u (∥ c)", "relative_intensity": 0, "raman_active": false, "kinetic_energy": "O 63%, P 29%", "motion": "bends PO₄ groups"}, {"frequency_cm-1": 542, "symmetry": "Au", "relative_intensity": null, "raman_active": false, "kinetic_energy": "O 79%, P 18%", "motion": "bends PO₄ groups"}, {"frequency_cm-1": 554, "symmetry": "Ag", "relative_intensity": null, "raman_active": true, "kinetic_energy": "O 81%", "motion": "bends PO₄ groups"}, {"frequency_cm-1": 556, "symmetry": "B1g", "relative_intensity": null, "raman_active": true, "kinetic_energy": "O 95%", "motion": "bends PO₄ groups"}, {"frequency_cm-1": 556, "symmetry": "B3g", "relative_intensity": null, "raman_active": true, "kinetic_energy": "O 67%, P 25%", "motion": "bends PO₄ groups"}, {"frequency_cm-1": 560, "symmetry": "B3u (∥ a)", "relative_intensity": 3, "raman_active": false, "kinetic_energy": "O 64%, P 26%", "motion": "bends PO₄ groups"}, {"frequency_cm-1": 580, "symmetry": "Ag", "relative_intensity": null, "raman_active": true, "kinetic_energy": "O 64%, P 32%", "motion": "bends PO₄ groups"}, {"frequency_cm-1": 588, "symmetry": "Au", "relative_intensity": null, "raman_active": false, "kinetic_energy": "O 89%", "motion": "bends PO₄ groups"}, {"frequency_cm-1": 591, "symmetry": "B1u (∥ c)", "relative_intensity": 7, "raman_active": false, "kinetic_energy": "O 69%, P 25%", "motion": "bends PO₄ groups"}, {"frequency_cm-1": 596, "symmetry": "B3g", "relative_intensity": null, "raman_active": true, "kinetic_energy": "O 95%", "motion": "stretches Rh–O"}, {"frequency_cm-1": 599, "symmetry": "B1g", "relative_intensity": null, "raman_active": true, "kinetic_energy": "O 98%", "motion": "stretches Rh–O"}, {"frequency_cm-1": 618, "symmetry": "B3u (∥ a)", "relative_intensity": 7, "raman_active": false, "kinetic_energy": "O 94%", "motion": "stretches Rh–O"}, {"frequency_cm-1": 631, "symmetry": "B1u (∥ c)", "relative_intensity": 1, "raman_active": false, "kinetic_energy": "O 87%", "motion": "stretches Rh–O"}, {"frequency_cm-1": 649, "symmetry": "B3g", "relative_intensity": null, "raman_active": true, "kinetic_energy": "O 88%", "motion": "bends PO₄ groups"}, {"frequency_cm-1": 656, "symmetry": "B2u (∥ b)", "relative_intensity": 27, "raman_active": false, "kinetic_energy": "O 83%", "motion": "bends PO₄ groups"}, {"frequency_cm-1": 660, "symmetry": "Ag", "relative_intensity": null, "raman_active": true, "kinetic_energy": "O 78%, P 21%", "motion": "bends PO₄ groups"}, {"frequency_cm-1": 669, "symmetry": "Au", "relative_intensity": null, "raman_active": false, "kinetic_energy": "O 80%, P 17%", "motion": "bends PO₄ groups"}, {"frequency_cm-1": 670, "symmetry": "B2g", "relative_intensity": null, "raman_active": true, "kinetic_energy": "O 80%, P 19%", "motion": "bends PO₄ groups"}, {"frequency_cm-1": 692, "symmetry": "B2u (∥ b)", "relative_intensity": 4, "raman_active": false, "kinetic_energy": "O 84%", "motion": "bends PO₄ groups"}, {"frequency_cm-1": 786, "symmetry": "B3u (∥ a)", "relative_intensity": 20, "raman_active": false, "kinetic_energy": "O 66%, P 33%", "motion": "stretches P–O antisymmetrically"}, {"frequency_cm-1": 793, "symmetry": "B1u (∥ c)", "relative_intensity": 8, "raman_active": false, "kinetic_energy": "O 69%, P 30%", "motion": "stretches P–O antisymmetrically"}, {"frequency_cm-1": 831, "symmetry": "B1g", "relative_intensity": null, "raman_active": true, "kinetic_energy": "O 72%, P 27%", "motion": "stretches P–O antisymmetrically"}, {"frequency_cm-1": 856, "symmetry": "Au", "relative_intensity": null, "raman_active": false, "kinetic_energy": "O 88%", "motion": "stretches P–O"}, {"frequency_cm-1": 858, "symmetry": "B3g", "relative_intensity": null, "raman_active": true, "kinetic_energy": "O 69%, P 30%", "motion": "stretches P–O antisymmetrically"}, {"frequency_cm-1": 862, "symmetry": "B2u (∥ b)", "relative_intensity": 8, "raman_active": false, "kinetic_energy": "O 87%", "motion": "stretches P–O"}, {"frequency_cm-1": 874, "symmetry": "B2g", "relative_intensity": null, "raman_active": true, "kinetic_energy": "O 82%, P 18%", "motion": "stretches P–O"}, {"frequency_cm-1": 879, "symmetry": "B3u (∥ a)", "relative_intensity": 63, "raman_active": false, "kinetic_energy": "O 65%, P 35%", "motion": "stretches P–O antisymmetrically"}, {"frequency_cm-1": 882, "symmetry": "Ag", "relative_intensity": null, "raman_active": true, "kinetic_energy": "O 90%", "motion": "stretches P–O"}, {"frequency_cm-1": 894, "symmetry": "B1u (∥ c)", "relative_intensity": 12, "raman_active": false, "kinetic_energy": "O 83%, P 17%", "motion": "stretches P–O"}, {"frequency_cm-1": 908, "symmetry": "Ag", "relative_intensity": null, "raman_active": true, "kinetic_energy": "O 87%", "motion": "stretches P–O"}, {"frequency_cm-1": 919, "symmetry": "B2g", "relative_intensity": null, "raman_active": true, "kinetic_energy": "O 73%, P 27%", "motion": "stretches P–O"}, {"frequency_cm-1": 1024, "symmetry": "B1u (∥ c)", "relative_intensity": 6, "raman_active": false, "kinetic_energy": "O 84%, P 16%", "motion": "stretches P–O"}, {"frequency_cm-1": 1062, "symmetry": "Ag", "relative_intensity": null, "raman_active": true, "kinetic_energy": "O 80%, P 20%", "motion": "stretches P–O"}, {"frequency_cm-1": 1088, "symmetry": "B2u (∥ b)", "relative_intensity": 55, "raman_active": false, "kinetic_energy": "O 54%, P 46%", "motion": "stretches P–O antisymmetrically"}, {"frequency_cm-1": 1135, "symmetry": "Au", "relative_intensity": null, "raman_active": false, "kinetic_energy": "O 80%, P 20%", "motion": "stretches P–O"}, {"frequency_cm-1": 1145, "symmetry": "Ag", "relative_intensity": null, "raman_active": true, "kinetic_energy": "O 78%, P 22%", "motion": "stretches P–O antisymmetrically"}, {"frequency_cm-1": 1147, "symmetry": "B2u (∥ b)", "relative_intensity": 14, "raman_active": false, "kinetic_energy": "O 78%, P 22%", "motion": "stretches P–O antisymmetrically"}, {"frequency_cm-1": 1161, "symmetry": "B1g", "relative_intensity": null, "raman_active": true, "kinetic_energy": "O 56%, P 44%", "motion": "stretches P–O antisymmetrically"}, {"frequency_cm-1": 1161, "symmetry": "B3g", "relative_intensity": null, "raman_active": true, "kinetic_energy": "O 58%, P 42%", "motion": "stretches P–O antisymmetrically"}, {"frequency_cm-1": 1168, "symmetry": "B2g", "relative_intensity": null, "raman_active": true, "kinetic_energy": "O 75%, P 25%", "motion": "stretches P–O antisymmetrically"}, {"frequency_cm-1": 1169, "symmetry": "B3g", "relative_intensity": null, "raman_active": true, "kinetic_energy": "O 55%, P 45%", "motion": "stretches P–O antisymmetrically"}, {"frequency_cm-1": 1171, "symmetry": "B1u (∥ c)", "relative_intensity": 100, "raman_active": false, "kinetic_energy": "O 56%, P 44%", "motion": "stretches P–O antisymmetrically"}, {"frequency_cm-1": 1175, "symmetry": "B3u (∥ a)", "relative_intensity": 0, "raman_active": false, "kinetic_energy": "O 55%, P 45%", "motion": "stretches P–O antisymmetrically"}]}, "ground_state": {"method": "r²SCAN", "program": "dft", "energy_above_hull_meV_per_atom": 0, "magnetic_order": "none"}, "notes_on_the_results": {"notes": ["The Born charges, as means over directions and each element's atoms, are 2.72 for Rh, 4.11 for P and −1.71 for O. A line's dipole needn't follow from the mean Born charges, since their principal values run from 1.60 to 3.76 for Rh, from 3.18 to 5.70 for P and from −3.65 to −0.44 for O."]}, "run_times": {"this_property": ["r²SCAN DFPT Γ-point phonons, permittivity and Born charges with their ground state (36 atoms, 45 k-points, further k-points of its own for the field's response): 3.3 min on 16 vCPUs (AMD EPYC)."]}}